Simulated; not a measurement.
{"material": "amorphous Si₉₄B₆ oxynitride with 82% N", "nominal_atomic_percent": {"B": 2.5, "N": 47.79, "O": 10.49, "Si": 39.21}, "how_its_cells_were_made": "The learned potential PET-MAD-S 1.6 cooled 6 melts of about 100 atoms (starting temperature 4000 to 4400 K) at 110 to 120 K/ps, with its pressure corrected to DFT's, to 45% of their starting temperature, and then to 300 K in a few ps. VASP, in r²SCAN+rVV10 without spin, then relaxed each glass's atoms and volume at 0 K. Springs kept the hot anions from pairing. So fast a quench leaves more disorder than a real glass has, and the composition may really crystallise or unmix.", "cell": "Number 6 of 6. One cell's values scatter about the glass's.", "atoms_in_the_cell": {"B": 2, "N": 48, "O": 11, "Si": 40}, "structure": {"method": "A learned potential's quench, last relaxed in r²SCAN+rVV10 by our DFT code.", "cubic_cell_side_angstrom": 10.342, "positions_angstrom": {"B": [[3.85, 8.62, 10.32], [5.1, 9.68, 3.76]], "N": [[4.14, 8.22, 3.82], [6.29, 9.26, 2.9], [5.36, 10.21, 5.14], [6.89, 3.31, 6.53], [8.05, 9.44, 5.04], [1.44, 7.9, 7.92], [5.45, 0.11, 10.0], [9.52, 3.24, 6.15], [5.33, 5.51, 7.63], [0.39, 3.16, 3.41], [2.53, 1.8, 4.73], [3.91, 7.56, 9.29], [1.49, 3.58, 0.91], [4.09, 5.7, 4.99], [1.62, 4.32, 5.66], [4.31, 2.96, 1.54], [0.42, 0.9, 9.75], [2.89, 9.73, 10.19], [8.49, 7.16, 3.79], [6.14, 9.91, 7.44], [4.89, 5.62, 2.19], [8.0, 2.64, 3.79], [1.87, 7.23, 5.22], [9.21, 7.49, 9.01], [4.13, 4.37, 9.85], [7.83, 6.19, 6.74], [2.89, 1.92, 9.65], [8.39, 2.49, 8.95], [4.77, 8.5, 1.08], [0.15, 6.19, 2.02], [6.58, 7.81, 8.86], [1.31, 6.26, 9.87], [8.3, 0.89, 6.55], [6.36, 7.42, 4.87], [6.42, 1.31, 1.96], [1.34, 1.93, 7.15], [1.36, 0.97, 2.01], [0.43, 8.77, 0.67], [3.84, 0.69, 7.58], [5.3, 3.2, 3.93], [8.23, 10.0, 9.83], [2.52, 7.36, 2.14], [6.98, 3.8, 0.97], [9.15, 2.05, 1.23], [0.87, 3.68, 8.72], [7.54, 5.08, 8.87], [2.84, 5.66, 7.56], [10.19, 0.91, 4.48]], "O": [[4.59, 7.91, 6.72], [2.84, 4.23, 3.33], [0.13, 9.25, 6.24], [0.03, 5.55, 7.39], [1.6, 9.42, 3.77], [2.87, 9.48, 6.05], [3.82, 3.22, 7.07], [4.37, 0.36, 2.78], [9.45, 4.64, 0.18], [7.1, 4.98, 4.48], [8.33, 7.83, 1.21]], "Si": [[7.84, 6.74, 8.41], [3.1, 3.17, 0.38], [1.87, 3.37, 4.28], [0.47, 2.47, 1.82], [1.37, 10.26, 0.54], [7.66, 2.43, 2.04], [7.63, 6.36, 5.08], [5.63, 10.05, 1.49], [4.48, 9.8, 6.6], [9.41, 10.27, 5.59], [4.02, 4.49, 8.07], [9.11, 6.91, 2.31], [2.38, 8.02, 3.75], [4.78, 7.25, 5.13], [1.43, 0.7, 3.77], [5.17, 7.15, 8.18], [5.02, 1.96, 2.71], [6.64, 9.63, 9.03], [2.53, 6.86, 8.69], [1.13, 7.19, 1.14], [2.9, 1.85, 6.58], [4.28, 7.3, 2.17], [8.09, 3.95, 9.96], [0.58, 3.85, 7.0], [0.22, 6.8, 8.35], [2.53, 5.73, 5.84], [6.81, 3.42, 4.75], [9.17, 8.61, 10.33], [7.32, 8.46, 3.91], [5.27, 4.32, 0.94], [3.87, 0.57, 9.3], [6.86, 4.84, 7.32], [0.68, 4.58, 10.14], [9.57, 2.53, 4.52], [4.36, 4.68, 3.61], [1.35, 2.02, 8.82], [1.57, 8.55, 6.35], [9.07, 1.23, 9.97], [8.31, 2.46, 7.16], [6.93, 10.27, 6.02]]}}, "density": {"method": "The volume that VASP's r²SCAN+rVV10 gave after the learned potential's quench.", "known_error": "It was 4% from the measured density (root mean square) in 45 oxide glasses and dense films.", "g_per_cm3": 2.99}, "thermal_conductivity": {"method": "Calculated by the harmonic theory of Allen and Feldman, in r²SCAN+rVV10 without spin, by our plane-wave PAW DFT code. That relaxed the cell's atoms again at its volume, to 0.003 eV/Å, and found its force constants by perturbation theory, at 500 eV and Γ. They were interpolated to 4×4×4 wavevectors, with the long-ranged forces of the Born charges. A mode's diffusivity sums its couplings to the others by the heat flux, and we gave that sum's delta function a Gaussian's standard deviation of 1.8 meV, which is four spacings of the lower half of the modes. The modes have Bose–Einstein statistics, and the structure is frozen at every temperature. Anharmonicity, the long free paths of sound waves, any electrons' heat and a film's interfaces are left out.", "known_error": "It usually reads low, and it failed its check on films. For about 55 bulk oxide glasses at room temperature, it gave a median 0.8 of the measured value, and 0.65 to 1.1 for eight in ten. About a quarter of those were measured as diffusivities, which we multiplied by our own heat capacities. For 19 oxide and nitride films the median was 0.8 too, but that range was 0.5 to 1.6, and it predicted the changes between one laboratory's films no better than assuming none. In–Zn and In–Ga–Zn oxides read 0.45 to 0.75, and no oxide of Hf or Zr could be checked. Other temperatures are nearly unchecked, and the cold values can be much lower still, as Si₃N₄'s was at 100 K.", "cautions": ["Some of these results are doubtful; see the notes after them."], "at_300_k_w_per_m_k": 1.42, "along_x_y_and_z_at_300_k_w_per_m_k": [1.49, 1.34, 1.43], "by_temperature_w_per_m_k": {"100 K": 0.505, "150 K": 0.83, "200 K": 1.08, "250 K": 1.27, "300 K": 1.42, "400 K": 1.61, "500 K": 1.73, "600 K": 1.81}, "notes_on_the_results": {"cautions": ["In this cell, halving or doubling the Gaussian changes the value at 100 K by 17%."]}}, "dielectric_response": {"method": "Perturbation theory in r²SCAN+rVV10 by our DFT code, on a shifted 2×2×2 mesh, with the ions' part from the harmonic modes at Γ. One soft mode can dominate that part in a cell.", "known_error": "These weren't themselves checked against measurements. In 356 oxide cells both constants were a median 2% above those of a method in VASP, whose static constant erred by about 25% against measured oxides. That one was 1.6 to 1.8 times too high for five of nine films with much La or Zr, and only 0.4 to 0.6 of the four highest measured constants, those of Nb₂O₅, SrTa₂O₆, LaLuO₃ and a bismuth borate.", "electronic_dielectric_constant": 3.84, "static_dielectric_constant": 7.97, "mean_born_charges_e": {"B": 2.34, "N": -2.38, "O": -2.03, "Si": 3.3}}, "run_times": ["r²SCAN+rVV10 relaxation, perturbation theory with a field and Allen–Feldman sums in our DFT code (101 atoms): 288 s on 16 vCPUs (AMD EPYC)."]}